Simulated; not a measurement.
{"formula": "CsTmS2", "space_group": "R-3m", "property": "point defect", "of": {"defect": "interstitial Tm"}, "method": {"name": "HSE06 supercell at one k-point, with the atoms held where r²SCAN+rVV10 left them after a search in PBEsol, and corrected for its size, with the 4f electrons of Tm held in the core, as many as Tm³⁺ has", "program": "VASP 6.6.1, with our DFT code for the band gap and the permittivities, and pydefect 0.10.1 for the correction", "known_error": "This sort of defect wasn't checked systematically, but donors' levels deeper than 0.1 eV were 0.3 eV from measured ones on average, and anion vacancies' 0.5 eV; any level at which the 4f shell of Tm gains or loses an electron is missing, and so is any charge that needs one."}, "notes": ["Charges from +3 to −1 were calculated, in a supercell of 48 atoms whose images lie 11.5 Å apart. There, at one mean-value k-point, away from Γ, VASP relaxed 15 defect structures with PBEsol, and then, with r²SCAN+rVV10, the best at each charge that the defect held. A relaxation stops, often at its first step in the second functional, once it is predicted to gain under 4 meV more in the first or 8 meV in the second, and that gain is counted. One that runs out of steps may have up to 50 meV left. The size correction (after Kumagai and Oba) uses a static permittivity of 8.8 to 12.7 by axis.", "Each charge's spin was chosen at a k-point that splits degenerate levels, and in PBEsol unless another came close there, so a higher one may be the true one. Only its likeliest places were calculated, so a lower one may have been missed. Only the nearest neighbours are listed, so longer bonds may be left out.", "The remaining notes are on the crystal's structure and ground state.", "Tm is calculated as trivalent, with its 4f electrons held in the core, so their moment and levels are left out. Its PAW file is pslibrary's, regenerated with an added f projector that was set by agreement with VASP.", "Tm's empty 4f level may really lie below the conduction band, and narrow the gap.", "The gap in r²SCAN+rVV10 is usually too narrow, unless a real 4f level lies inside it."], "caution": "Some of these results are doubtful; see the notes after them.", "values": {"host_band_gap_eV": 3.0, "stable_charges": [3, 2, 1, 0], "transition_levels": [{"charges": "+3/+2", "above_valence_band_eV": 2.14, "below_conduction_band_eV": 0.86}, {"charges": "+2/+1", "above_valence_band_eV": 2.39, "below_conduction_band_eV": 0.61}, {"charges": "+1/0", "above_valence_band_eV": null, "below_conduction_band_eV": null}]}, "structure": {"cell": {"a": 3.995, "c": 23.999}, "sites": [["Cs", "3a", 0, 0, 0], ["Tm", "3b", 0, 0, 0.5], ["S", "6c", 0, 0, 0.2269]], "relaxed_in": "r²SCAN+rVV10", "starting_structure": "a calculated one from the Materials Project"}, "ground_state": {"method": "r²SCAN+rVV10", "program": "our DFT code", "energy_above_hull_meV_per_atom": 0, "magnetic_order_without_4f_moments": "none"}, "notes_on_the_results": {"notes": ["VASP then ran HSE06 on five of the defect's structures and on the perfect cell, with the atoms held. Those are the states that were stable in r²SCAN or might become so, and the hybrid hasn't tested any other charge. The valence-band top is the perfect cell's highest level, moved by r²SCAN's step from its k-point to the true top, and the gap of 3.0 eV is HSE06's by our DFT code. The 4f electrons of Tm are held in the core, so any band edge, level or trapping that they would bring is left out.", "A carrier is widely spread in the hybrid. In so small a cell its exchange with itself and the size correction then make its level too deep, so that isn't settled.", "As the Fermi level rises through the gap, the defect's charge goes from +3 to +2, then +1, then 0. (+3/+2) lies 2.14 eV above the valence-band top and 0.86 eV below the conduction-band bottom. (+2/+1) lies 2.39 eV above the valence-band top and 0.61 eV below the conduction-band bottom. (+1/0) isn't settled, and came out 2.86 eV above the valence-band top and 0.15 eV below the conduction-band bottom. No negative state was found to be stable in the gap (though the crossing (0/−1) lies only 0.13 eV inside the conduction band).", "Counting from the valence-band top, the study from r²SCAN+rVV10's energies, in the same gap, has (+3/+2) at 2.11 eV; (+2/+1) at 2.22 eV; (+1/0) at 2.95 eV.", "At a charge of +3, it has 4 S at 2.44 to 2.59 Å. At a charge of +2, with one unpaired electron and 64% of the atoms' spin on two Tm, it has 4 S at 2.45 to 2.62 Å. At a charge of +1, it has 3 S at 2.51 Å and 1 Tm at 2.88 Å. At a charge of 0, with one unpaired electron, it has 3 S at 2.51 Å and 1 Tm at 2.86 Å.", "At a charge of 0 a carrier has a wide orbital, which in so small a cell gains up to 0.10 eV too much by exchange with itself, so it may be bound that much less.", "In r²SCAN another spin lay about as low at a charge of +1. The hybrid wasn't run with that spin, so such a charge may be more stable than it seems here.", "HSE06 often makes so wide a gap too narrow, by a few tenths of an eV or, in the widest, by over 2 eV, so levels may lie further from one edge or both than is given, and one just inside the true gap may be missed.", "Another form of this crystal is 2 meV per atom lower, so this one may be unstable to a distortion that this supercell can't hold."]}, "run_times": {"this_property": ["Our DFT code, r²SCAN single point, 2 runs (4 atoms): 5 s (100 k-points) and 6 s (392 k-points) on 4 vCPUs (AMD EPYC).", "Our DFT code, r²SCAN single point with band energies, 3 runs (4 atoms): from 6 s (100 k-points, bands at 13 k-points) to 7 s (100 k-points, bands at 60 k-points) on 4 vCPUs (AMD EPYC), summing to 19 s.", "Our DFT code, HSE06 single point with band energies (4 atoms, 100 k-points, bands at 1 k-point): 16 s on 16 vCPUs (AMD EPYC).", "Our DFT code, r²SCAN DFPT Γ-point phonons, permittivity and Born charges with their ground state (4 atoms, 100 k-points, 240-point k-mesh for the field's response in a reduced basis, 1,600-point k-mesh for the sum of the electric susceptibility): 3.3 min on 4 vCPUs (AMD EPYC).", "pydefect, finite-size charge corrections, 22 runs: 2 to 3 s each on 4 vCPUs, summing to 45 s.", "Its runs, timed or not, include those on the perfect crystal, and the semilocal search for the defect's structures."]}}